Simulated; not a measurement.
{"formula": "CaLa3Ga2", "space_group": "Pmc2_1", "property": "plasma frequency and Fermi velocity", "method": {"name": "r²SCAN", "program": "The DFT code and BoltzTraP2 26.3.1", "known_error": "In our tests on 28 metals, its plasma frequencies missed the measured ones by 13% in the median and were mostly too high, most of all in the magnets Fe and FeSn, at 1.7 and 2.6 times the measured."}, "notes": ["BoltzTraP2 interpolated the bands from 712 irreducible k-points. The sums over the Fermi surface are at 300 K, without spin–orbit coupling. The plasma frequency is Drude's, unscreened. All electrons are taken to have one mean free path λ, which isn't calculated. Correlations that make electrons heavier are left out.", "These are the figures of the magnetic order that is given, and can change much with that order."], "caution": "The crystal's structure or ground state is in some doubt; see the notes after the results.", "structure": {"cell": {"a": 5.294, "b": 9.611, "c": 6.943}, "sites": [["Ca", "2a", 0, 0.0421, 0], ["La", "2a", 0, 0.3282, 0.3025], ["La", "2b", 0.5, 0.1671, 0.7175], ["La", "2b", 0.5, 0.4503, 0.0163], ["Ga", "2a", 0, 0.3426, 0.7777], ["Ga", "2b", 0.5, 0.1531, 0.2462]], "relaxed_in": "r²SCAN", "starting_structure": "a calculated one from the Alexandria database"}, "values": {"plasma_frequency_eV": 1.61, "rms_fermi_velocity_1e5_m_per_s": 1.97, "resistivity_times_mean_free_path_1e-16_ohm_m2": 40.5, "lowest_plasma_frequency_eV": 1.54, "highest_plasma_frequency_eV": 1.68, "resistivity_times_mean_free_path_along_best_axis_1e-16_ohm_m2": 37.0, "resistivity_times_mean_free_path_along_worst_axis_1e-16_ohm_m2": 45.1, "spin_polarisation_of_current_percent": 24}, "ground_state": {"method": "r²SCAN", "program": "dft", "energy_above_hull_meV_per_atom": 27, "magnetic_order": "ferromagnetic"}, "notes_on_the_results": {"notes": ["The plasma frequency is 1.68 eV along a, 1.59 along c and 1.54 along b, with a root mean square of 1.61.", "The resistivity times λ is 37.0 × 10⁻¹⁶ Ω m² along a, 40.2 along c and 45.1 along b, with a harmonic mean of 40.5.", "The mean plasma frequency is 1.26 eV for the majority spin and 0.99 eV for the minority spin, which add in squares. In these sums the two spins have 0.50 and 0.25 states per eV and atom, with root-mean-square velocities of 1.89 and 2.11 × 10⁵ m/s. With one relaxation time, the current's spin polarisation is 24%, in favour of the majority spin.", "The remaining notes are on the crystal's structure and ground state.", "DFT often gives a metal weak moments that the real one lacks, so this one's may not be real."]}, "run_times": {"this_property": ["r²SCAN single point with band energies, 7 runs (12 atoms, 280 k-points, spin-polarised): from 68 s (bands at 48 k-points) to 2.4 min (bands at 320 k-points) on 16 vCPUs (AMD EPYC), summing to 14 min.", "BoltzTraP2, band interpolation and Boltzmann transport, 4 runs (12 atoms): from 3 s (15 bands, 48 irreducible k-points) to 6 s (17 bands, 712 irreducible k-points) on 4 vCPUs (AMD EPYC), summing to 16 s.", "Together these used 3.8 vCPU-hours."]}}